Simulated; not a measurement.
{"formula": "Ca2Sc2Si2O", "space_group": "I4/mmm", "property": "band gap", "method": {"name": "HSE06, without phonons or spin–orbit coupling", "program": "dft", "known_error": "In our tests HSE06 closed several narrow gaps, of up to 0.3 eV, and an optical one of 0.75 eV. A zero can also be false where the real crystal has a lower symmetry."}, "notes": ["The calculation keeps the crystal's symmetry, so it could miss a gap that needs orbitals or charges to order, or atoms to pair."], "caution": "The crystal's structure or ground state is in some doubt; see the notes after the results.", "values": {"band_gap_eV": 0.0}, "structure": {"cell": {"a": 4.308, "c": 15.423}, "sites": [["Ca", "4e", 0, 0, 0.1716], ["Sc", "4c", 0, 0.5, 0], ["Si", "4e", 0, 0, 0.3762], ["O", "2a", 0, 0, 0]], "relaxed_in": "r²SCAN", "starting_structure": "a guess, made by putting other elements into a known structure and scaling its cell"}, "ground_state": {"method": "r²SCAN", "program": "dft", "energy_above_hull_meV_per_atom": 0, "band_gap_eV": 0.0, "magnetic_order": "none"}, "notes_on_the_results": {"notes": ["The valence and conduction bands overlap, by at least 0.07 eV.", "The remaining notes are on the crystal's structure and ground state.", "The ground state's bands, in r²SCAN, touch or overlap only slightly, and that functional can close a real gap."]}, "run_times": {"this_property": ["HSE06 single point with band energies (7 atoms, 147 k-points, bands at 5 k-points): 70 s on 16 vCPUs (AMD EPYC)."]}}